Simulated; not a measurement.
{"formula": "PdSe2", "space_group": "Pbca", "property": "the electronic and static permittivities, Born charges and optical vibrations at Γ", "method": {"name": "the dielectric response, starting from the crystal as relaxed in PBE", "program": "our DFT code", "run_in": "PBE", "as_run": ["Our DFT code calculated the response to a field and the vibrations at Γ by perturbation theory in PBE, for the relaxed crystal. The k-mesh may be coarse for the vibrations. It wasn't refined further, since a small error in their forces would change the static permittivity by under 4%."], "by_quantity": ["birefringence: PBE, of the electrons alone, at long wavelengths; in size", "refractive index: PBE, of the electrons alone, at long wavelengths"], "in_general": "Perturbation theory gives the electronic permittivity and, except in most magnets, the Born charges. Where it can't take the ground state's functional, another stands in. Harmonic vibrations give the ions' part. Against measurements, r²SCAN's electronic permittivity was typically 5% off (HSE06's 2%), at worst 31% high or 66% low, and the top frequency 3%. Across 120 crystals, r²SCAN's static permittivity was typically 4% off below 20, and 21% above. Our DFT code gives the electrons' response and force constants. A repeat uses VASP. Our own scripts take slopes where runs give only forces or Berry phases, impose symmetry and sum rules, find the modes, and apply Gonze and Lee's formulas.", "caveats": ["In our tests r²SCAN's ε∞ was 7% above measurement in GaAs, but 29% in Cu₂O, whose band edge has d states."]}, "notes": ["Our DFT code calculated the response to a field and the vibrations at Γ by perturbation theory in PBE, for the relaxed crystal. The k-mesh may be coarse for the vibrations. It wasn't refined further, since a small error in their forces would change the static permittivity by under 4%."], "caution": "Some of these results are doubtful; see the notes after them.", "structure": {"cell": {"a": 5.777, "b": 5.932, "c": 8.709}, "sites": [["Pd", "4a", 0, 0, 0], ["Se", "8c", 0.1114, 0.1197, 0.4154]], "relaxed_in": "PBE", "starting_structure": "a measured one from the Crystallography Open Database"}, "values": {"electronic_permittivity": 12.74, "static_permittivity": 13.7, "refractive_index": 3.569, "birefringence": 1.55, "lowest_optical_vibration_at_Γ_in_cm⁻¹": 12, "highest_vibration_at_Γ_without_the_longitudinal_shift_in_cm⁻¹": 253, "highest_vibration_at_Γ_with_the_longitudinal_shift_in_cm⁻¹": 253}, "notes_on_the_results": {"notes": ["Electronic permittivity ε∞, with the ions held: 15.86 along a, 16.22 along b and 6.14 along c, with a mean of 12.74. Well below the gap and above the vibrations, the mean gives a refractive index of 3.569, and the birefringence is 1.550. Light that passes straight through the layers has indices of 3.982 and 4.028, which differ by 0.045. In PBE, whose gaps are usually too narrow, the least direct gap is only 0.98 eV, so the index and the figures that follow from it may be too large. In our tests r²SCAN's ε∞ was 7% above measurement in GaAs, but 29% in Cu₂O, whose band edge has d states.", "Born charges in e, as means over directions: Pd −0.88 (principal values −1.44, −1.21 and +0.02), Se +0.44 (principal values −0.19, +0.09 and +1.42).", "Static permittivity, with the ions free and the cell held: 17.2 along a, 17.7 along b and 6.16 along c, with a mean of 13.7. For a field straight across the layers it is 6.16. Of the 0.94 that the ions add to the mean, 0.34 comes from the vibration at 116 cm⁻¹ (kinetic energy 63% Se and 37% Pd), 0.21 from that at 130 cm⁻¹ (54% Se and 46% Pd) and 0.15 from that at 94 cm⁻¹ (97% Se). The polar vibrations' mean frequency, weighted by what each adds and taken over inverse squares, is 123 cm⁻¹. That leaves out those under 94 cm⁻¹, which together add only 0.02.", "Optical vibrations at Γ, without the longitudinal shift, run from 12 to 253 cm⁻¹, and number 33. The lowest one's kinetic energy is 59% Se and 41% Pd, and the highest one's 100% Se. With the field that a long polar wave brings, the polar vibrations reach 246 cm⁻¹ at most, so the highest frequency is still the 253 of one that isn't polar.", "The lowest frequency is too near zero to tell whether the crystal would distort, since for such a vibration a real one under 20 cm⁻¹ can't be told from an imaginary one."], "on_the_method": {"caveats": ["In PBE, whose gaps are usually too narrow, the least direct gap is only 0.98 eV, so the index and the figures that follow from it may be too large.", "The lowest frequency is too near zero to tell whether the crystal would distort, since for such a vibration a real one under 20 cm⁻¹ can't be told from an imaginary one."]}}, "run_times": {"this_calculation": ["Our DFT code, PBE DFPT Γ-point phonons, permittivity and Born charges with their ground state (12 atoms, 72 k-points, 480-point k-mesh for the field's response in a reduced basis): 8.4 min on 16 vCPUs (Intel Xeon)."]}}